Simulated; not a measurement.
{"formula": "Sr4Ru3O10", "space_group": "Cmce", "property": "orbital make-up of the electronic states", "method": {"name": "r²SCAN, with Löwdin's projections of the states", "program": "our DFT code", "known_error": "In our tests on 61 crystals, our DFT code and VASP agreed within 0.05 eV on a centre and 1 point on a share nine times in ten, but another choice of orbitals often changes a share by 10 to 60% of itself, and typically moves a centre by 0.1 eV, or by 0.3 for an early metal's d and 0.7 for a metal's p."}, "notes": ["Our DFT code projects the states on free atoms' orbitals, made orthogonal by Löwdin's method, and our own script averages over energy, so counts and shares are approximate.", "A shell's centre is the mean energy of the middle 80% of its filled states, over all its element's atoms, and its marks are the means around their 10% and 90% points. Its count includes its share of the bonds, so a formally empty shell has one too.", "What a shell has below the lowest energy that is counted, as in the 2s bands of N, O and F, is left out, so its count can be short.", "Energies are from the Fermi level, and states are counted down to −12 eV. A shell may have gaps between its marks, so its centre is a mean and needn't be a level. Weight in a distant band can pull a mark far out, and the centre too.", "Densities of states are of both spins, and are converged to about 5%, except beside narrow peaks and in dips. Those at the Fermi level are averaged over about 0.1 eV, so beside a steep edge they take in its tail.", "The rest of the states lies in shells that aren't named, such as most elements' outer s, or in no orbital, as between the atoms. Most metals' empty p shells aren't projected on, so their neighbours' counts and shares take in part of that weight.", "The empty d shell of Sr is projected on for the shares, and not for the counts.", "The d shell of Sr is wide enough to take in part of the neighbours' states, so its weight at the Fermi level can be too high.", "The remaining notes are on the crystal's structure and ground state.", "Without a U, r²SCAN can turn an insulating oxide or halide with moments into a metal.", "r²SCAN can give a metal moments that are too large, or that the real one lacks, and can choose the wrong order."], "caution": "The crystal's structure or ground state is in some doubt; see the notes after the results.", "values": {"filled_shells": {"Ru 4d": {"electrons_per_atom": 5.9, "centre_eV": -4.17, "lower_mark_eV": -7.4, "upper_mark_eV": -0.7}, "O 2p": {"electrons_per_atom": 5.1, "centre_eV": -4.34, "lower_mark_eV": -6.9, "upper_mark_eV": -2.0}}, "states_at_the_fermi_level_per_eV_per_atom": 0.16, "mean_states_per_eV_per_atom_in_ranges_from_the_fermi_level": {"−1.5 to 0 eV": 0.36, "−0.3 to 0 eV": 0.16, "0 to 0.3 eV": 0.26, "0 to 1.5 eV": 0.3}, "shares_at_the_fermi_level_percent": {"Ru 4d": 66, "O 2p": 29, "Sr 4d": 3, "the rest": 2}, "states_at_the_fermi_level_per_eV_per_atom_of_its_element": {"Sr 4d": 0.019, "Ru 4d": 0.6, "O 2p": 0.079}}, "structure": {"cell": {"a": 28.708, "b": 5.509, "c": 5.509}, "sites": [["Sr", "8d", 0.2961, 0, 0], ["Sr", "8d", 0.4303, 0, 0], ["Ru", "4a", 0, 0, 0], ["Ru", "8d", 0.1401, 0, 0], ["O", "8d", 0.0686, 0, 0], ["O", "8d", 0.2104, 0, 0], ["O", "8f", 0, 0.2031, 0.2969], ["O", "16g", 0.1389, 0.2145, 0.7146]], "relaxed_in": "r²SCAN", "starting_structure": "a measured one from the Crystallography Open Database"}, "ground_state": {"method": "r²SCAN", "program": "our DFT code", "energy_above_hull_meV_per_atom": 0, "magnetic_order": "ferromagnetic", "kind_of_order_is_decided_in_this_method": false}, "notes_on_the_results": {"notes": ["Within 1.5 eV of the Fermi level the density of states, per eV and atom and averaged over about 0.1 eV, is highest (0.67) at −1.10 eV. It stays above half of that from −1.28 to −0.68 eV. Within 1.5 eV of the Fermi level it is lowest (0.13) at +1.25 eV.", "The remaining notes are on the crystal's structure and ground state.", "The magnetic order is undecided, since the lowest states are too close to rank with confidence.", "The ground state leaves out spin–orbit coupling, which is strong on Ru, and can change or remove the moments, and with them the order and any gap."]}, "run_times": {"this_property": ["Our DFT code, r²SCAN single point with density of states, 2 runs (34 atoms, 7×7×7 k-mesh, 12×12×12 k-mesh for the density of states, spin-polarised): 6.0 to 11 min each on 16 vCPUs (AMD EPYC).", "Of these, the runs added for the analysis of the shells used 3.0 vCPU-hours.", "Of these, the runs added for the analysis of the Fermi level used 95 vCPU-minutes."]}}